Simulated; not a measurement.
{"formula": "GeCl2", "space_group": "C2/c", "property": "orbital make-up of the electronic states", "method": {"name": "r²SCAN+rVV10, with Löwdin's projections of the states", "program": "our DFT code", "known_error": "In our tests on 61 crystals, our DFT code and VASP agreed within 0.05 eV on a centre and 1 point on a share nine times in ten, but another choice of orbitals often changes a share by 10 to 60% of itself, and typically moves a centre by 0.1 eV, or by 0.3 for an early metal's d and 0.7 for a metal's p."}, "notes": ["Our DFT code projects the states on free atoms' orbitals, made orthogonal by Löwdin's method, and our own script averages over energy, so counts and shares are approximate.", "A shell's centre is the mean energy of the middle 80% of its filled states, over all its element's atoms, and its marks are the means around their 10% and 90% points. Its count includes its share of the bonds, so a formally empty shell has one too.", "Energies are from the valence-band top, and states are counted down to −17 eV. A shell may have gaps between its marks, so its centre is a mean and needn't be a level. Weight in a distant band can pull a mark far out, and the centre too.", "The shares of the highest filled and the lowest empty state are means over any states that are degenerate with them. Those within 0.3 eV can differ, since a flatter band nearby can outweigh that state.", "The rest of the states lies in shells that aren't named, such as most elements' outer s, or in no orbital, as between the atoms.", "The remaining notes are on the crystal's structure and ground state.", "The gap of a halide in r²SCAN+rVV10 is typically 25 to 35% too narrow, by our tests."], "caution": "The crystal's structure or ground state is in some doubt; see the notes after the results.", "values": {"filled_shells": {"Ge 4s": {"electrons_per_atom": 1.9, "centre_eV": -5.79, "lower_mark_eV": -10.8, "upper_mark_eV": -0.7}, "Ge 4p": {"electrons_per_atom": 1.6, "centre_eV": null, "lower_mark_eV": null, "upper_mark_eV": -1.0}, "Cl 3p": {"electrons_per_atom": 5.3, "centre_eV": -2.7, "lower_mark_eV": -5.3, "upper_mark_eV": -1.2}}, "shares_within_0.3_eV_of_the_valence_band_top_percent": {"Cl 3p": 58, "Ge 4s": 26, "Ge 4p": 14, "the rest": 1}, "shares_within_0.3_eV_of_the_conduction_band_bottom_percent": {"Ge 4p": 74, "Cl 3p": 13, "Ge 4s": 1, "the rest": 12}, "shares_of_the_highest_filled_state_percent": {"Cl 3p": 59, "Ge 4s": 27, "Ge 4p": 13, "the rest": 1}, "shares_of_the_lowest_empty_state_percent": {"Ge 4p": 76, "Cl 3p": 11, "the rest": 13}}, "structure": {"cell": {"a": 8.609, "b": 7.714, "c": 6.506, "beta": 133.04}, "sites": [["Ge", "4e", 0, 0.1182, 0.25], ["Cl", "8f", 0.2294, 0.0793, 0.8029]], "relaxed_in": "r²SCAN+rVV10", "starting_structure": "a calculated one from the Open Quantum Materials Database"}, "ground_state": {"method": "r²SCAN+rVV10", "program": "our DFT code", "energy_above_hull_meV_per_atom": 46, "magnetic_order": "none"}, "notes_on_the_results": {"notes": ["Part of Ge 4p lies far down, among the s bands, which pull its lower mark down to −15.2 eV, and can pull its centre too, which comes out at −4.84 eV, so neither is given as a value.", "The remaining notes are on the crystal's structure and ground state.", "The crystal's relaxation moved far from the starting structure.", "Another structure of this formula, one from our own calculations in space group Pnma, lies 18 meV per atom below the crystal."]}, "run_times": {"this_property": ["Our DFT code, r²SCAN+rVV10 single point with density of states (6 atoms, 6×6×6 k-mesh, 12×12×12 k-mesh for the density of states): 24 s on 16 vCPUs (Intel Xeon)."]}}